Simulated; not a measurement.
{"material": "amorphous Si₈₉Al₁₁ oxide", "family": "silicate glasses and oxynitrides", "design": {"base": "Si", "second": "Al", "second_percent": 11, "third": null, "third_percent": 0, "fourth": null, "fourth_percent": 0, "nitrogen": 0}, "nominal_atomic_percent": {"Al": 3.74, "O": 66.04, "Si": 30.22}, "method": "One cell of this glass, which learned potentials quenched from the melt and DFT then relaxed. One cell's values scatter about the glass's. Springs kept the hot anions from pairing. So fast a quench leaves more disorder than a real glass has, and the composition may really crystallise or unmix. VASP then calculated the cells in r²SCAN+rVV10 at one k-point, without spin. A cell counts as relaxed if no force is over 0.15 eV/Å. A learned potential proposes how the ions follow a strain or a field, and directions in which it slides are pinned. That can leave one cell's modulus a fifth too high. The moduli are Voigt's averages, an upper bound. Neighbours are counted within 1.32 times the cation's usual distance to its three nearest anions, and their means are over the cations. The mean bond length averages each kind of bond's median. The formation energy is from the elements' crystals and molecules, whose runs had their own cutoff and k-meshes, with no correction. The electrons' responses are plain r²SCAN's. The spectrum is of independent electrons on a finer mesh, with the empty bands raised by HSE06's shift. Tauc's line is fitted where α is 30,000 to 200,000 per cm, and no gap is given where it ends well below the cells' lowest transitions. The index is at 633 nm, from ε∞ in a finite field, with that spectrum's dispersion.", "check_against_measurements": {"summary": "Against measurements on dense films and bulk glasses of oxides and oxynitrides, this method's mean error, and its root-mean-square error in a change, were: density 1% low and 5% (45 cases); Young's modulus 18% low and 21% (29 cases); index 1% high and 3% (34 cases); dielectric constant κ 3% low and 37% (76 cases); Tauc gap 13% low and 23% (31 cases, and 1 with no value). Over amorphous materials of all sorts, they were 1% high and 2% for 50 bond lengths, and 1% high and 13% for 53 coordination numbers. No formation energy or thermal conductivity was compared.", "properties": {"density": {"bar": "met", "least_change_taken_as_resolved": "12%"}, "Young's modulus": {"bar": "missed, with an error in a change of 21% (23% among films), against a bar of 11% and 64% for predicting no change", "least_change_taken_as_resolved": "26%"}, "refractive index": {"bar": "missed, with an error in a change of 4.1% among films, against a bar of 3.5% and 19% for predicting no change", "least_change_taken_as_resolved": "7%"}, "dielectric constant κ": {"bar": "missed, with an error in a change of 37% (45% among films), against a bar of 15% and 90% for predicting no change", "least_change_taken_as_resolved": "45%"}, "Tauc gap": {"bar": "missed, with an error in a change of 23%, against a bar of 9% and 39% for predicting no change", "least_change_taken_as_resolved": "26%"}, "mean bond length": {"bar": "missed, with an error in a change of 2.7% among films, against a bar of 2% and 22% for predicting no change", "least_change_taken_as_resolved": "4%"}, "mean coordination number": {"bar": "missed, with an error in a change of 13% (15% among films), against a bar of 10% and 69% for predicting no change", "least_change_taken_as_resolved": "17%"}}}, "atoms_in_the_cell": {"Al": 4, "O": 68, "Si": 31}, "density_g_per_cm3": 2.284, "youngs_modulus_gpa": 69.738, "mean_coordination": 4.0, "mean_bond_length_angstrom": 1.635, "formation_energy_ev_per_atom": -2.969, "bulk_modulus_gpa": 42.619, "shear_modulus_gpa": 28.411, "failures": [], "structure_from_the_learned_potential": {"cubic_cell_side_angstrom": 11.477, "positions_angstrom": {"Al": [[5.847, 8.865, 9.143], [9.823, 3.325, 0.038], [3.585, 8.237, 11.224], [8.361, 8.485, 9.889]], "O": [[3.818, 0.241, 6.407], [9.07, 6.901, 10.057], [9.359, 10.03, 6.658], [10.487, 3.088, 9.685], [9.767, 9.473, 10.057], [10.916, 3.784, 2.952], [10.076, 0.554, 9.848], [9.897, 7.828, 7.85], [3.125, 0.903, 3.93], [10.86, 2.208, 0.844], [10.062, 4.901, 0.694], [5.834, 2.421, 10.33], [7.504, 10.167, 4.857], [7.939, 3.288, 6.207], [1.838, 10.493, 5.22], [3.397, 4.443, 0.863], [2.981, 8.169, 5.87], [4.937, 4.81, 9.475], [9.321, 0.652, 5.119], [5.912, 3.426, 1.204], [10.532, 5.363, 8.389], [2.692, 6.214, 8.789], [2.262, 0.844, 10.907], [8.212, 7.911, 3.437], [0.999, 4.728, 10.063], [5.572, 6.232, 2.718], [7.286, 10.121, 2.203], [11.064, 1.079, 3.249], [2.616, 9.632, 11.118], [3.059, 6.711, 2.308], [5.132, 9.774, 7.879], [9.104, 11.05, 0.548], [0.95, 5.399, 1.592], [9.965, 7.74, 5.25], [5.878, 2.776, 7.795], [2.189, 11.272, 1.719], [2.499, 9.893, 7.713], [10.386, 6.424, 2.916], [1.494, 1.563, 5.908], [7.39, 5.839, 6.718], [9.639, 10.206, 3.383], [4.434, 8.421, 3.683], [0.8, 3.518, 7.675], [8.191, 2.9, 11.383], [4.977, 6.45, 7.533], [0.218, 10.688, 11.453], [0.393, 8.841, 6.553], [3.505, 2.714, 9.23], [8.754, 5.442, 4.607], [4.268, 3.962, 3.232], [7.053, 7.931, 8.219], [3.93, 1.867, 1.632], [8.484, 0.956, 2.636], [0.322, 7.227, 9.659], [1.572, 2.358, 2.36], [1.556, 1.145, 8.48], [4.158, 6.057, 4.89], [3.954, 0.188, 9.059], [2.413, 6.696, 11.3], [4.575, 7.632, 9.807], [4.735, 8.177, 1.001], [7.365, 0.635, 6.744], [10.69, 1.557, 7.479], [5.826, 7.894, 5.757], [8.337, 2.154, 8.547], [6.319, 4.529, 4.661], [6.721, 0.866, 0.731], [6.914, 9.256, 10.402]], "Si": [[0.0, 4.182, 8.902], [2.678, 1.181, 2.402], [7.331, 2.2, 7.271], [1.906, 9.303, 6.322], [1.807, 10.928, 0.167], [8.124, 9.534, 3.469], [11.437, 2.363, 2.327], [6.399, 7.061, 7.028], [2.827, 1.258, 9.468], [8.349, 11.096, 5.901], [4.304, 6.204, 8.941], [2.581, 0.449, 5.358], [3.895, 10.752, 7.735], [10.182, 10.772, 10.868], [4.532, 7.454, 2.391], [9.845, 1.738, 8.85], [5.089, 5.185, 3.885], [10.302, 6.841, 9.053], [7.637, 4.744, 5.547], [5.064, 3.19, 9.172], [0.793, 1.923, 7.304], [7.854, 11.47, 1.464], [2.452, 5.695, 1.246], [9.32, 6.867, 4.051], [4.325, 7.669, 5.125], [1.554, 6.245, 9.927], [9.675, 0.366, 3.573], [6.717, 2.409, 0.203], [10.266, 8.667, 6.536], [10.882, 5.148, 2.045], [4.381, 3.414, 1.71]]}}, "structure_relaxed_by_dft": {"cubic_cell_side_angstrom": 11.453, "positions_angstrom": {"Al": [[5.828, 8.877, 9.146], [9.816, 3.302, 0.023], [3.579, 8.23, 11.21], [8.314, 8.457, 9.848]], "O": [[3.817, 0.261, 6.401], [9.033, 6.877, 10.041], [9.333, 10.009, 6.65], [10.47, 3.069, 9.663], [9.73, 9.44, 10.003], [10.887, 3.777, 2.943], [10.053, 0.543, 9.82], [9.877, 7.796, 7.824], [3.15, 0.915, 3.916], [10.866, 2.202, 0.831], [10.046, 4.884, 0.67], [5.816, 2.428, 10.307], [7.476, 10.133, 4.849], [7.937, 3.274, 6.204], [1.855, 10.472, 5.203], [3.409, 4.44, 0.852], [3.0, 8.159, 5.882], [4.92, 4.816, 9.464], [9.285, 0.649, 5.1], [5.923, 3.418, 1.212], [10.508, 5.345, 8.384], [2.683, 6.219, 8.761], [2.227, 0.855, 10.885], [8.174, 7.878, 3.424], [1.008, 4.712, 10.05], [5.569, 6.21, 2.721], [7.25, 10.085, 2.194], [11.036, 1.071, 3.235], [2.609, 9.62, 11.094], [3.06, 6.695, 2.313], [5.132, 9.766, 7.862], [9.072, 11.006, 0.536], [0.951, 5.387, 1.577], [9.934, 7.729, 5.231], [5.854, 2.784, 7.775], [2.165, 11.256, 1.721], [2.492, 9.889, 7.706], [10.361, 6.417, 2.895], [1.49, 1.564, 5.875], [7.405, 5.83, 6.723], [9.604, 10.176, 3.371], [4.443, 8.407, 3.686], [0.799, 3.508, 7.654], [8.189, 2.859, 11.363], [4.987, 6.456, 7.528], [0.201, 10.649, 11.43], [0.396, 8.823, 6.532], [3.482, 2.723, 9.216], [8.741, 5.421, 4.593], [4.259, 3.944, 3.229], [7.057, 7.934, 8.235], [3.925, 1.864, 1.601], [8.45, 0.944, 2.613], [0.313, 7.211, 9.652], [1.581, 2.366, 2.373], [1.55, 1.137, 8.446], [4.157, 6.046, 4.896], [3.945, 0.199, 9.055], [2.422, 6.683, 11.275], [4.563, 7.637, 9.791], [4.732, 8.165, 1.006], [7.332, 0.631, 6.733], [10.657, 1.547, 7.449], [5.851, 7.877, 5.752], [8.309, 2.145, 8.538], [6.305, 4.512, 4.678], [6.683, 0.843, 0.705], [6.9, 9.264, 10.4]], "Si": [[0.007, 4.166, 8.888], [2.684, 1.185, 2.392], [7.306, 2.196, 7.262], [1.909, 9.287, 6.313], [1.785, 10.909, 0.168], [8.089, 9.5, 3.458], [11.423, 2.358, 2.322], [6.419, 7.055, 7.033], [2.807, 1.265, 9.451], [8.319, 11.068, 5.892], [4.295, 6.211, 8.926], [2.589, 0.459, 5.338], [3.891, 10.744, 7.725], [10.148, 10.729, 10.83], [4.535, 7.439, 2.395], [9.82, 1.727, 8.827], [5.08, 5.164, 3.891], [10.268, 6.825, 9.042], [7.633, 4.73, 5.548], [5.042, 3.198, 9.153], [0.784, 1.917, 7.27], [7.817, 11.427, 1.443], [2.454, 5.685, 1.243], [9.296, 6.849, 4.035], [4.34, 7.658, 5.132], [1.55, 6.234, 9.908], [9.643, 0.362, 3.555], [6.705, 2.393, 0.197], [10.244, 8.648, 6.52], [10.856, 5.138, 2.028], [4.385, 3.407, 1.703]]}}, "run_times": ["melt and quench on the learned potential PET-MAD-S 1.6 (with VASP's single points, to correct its pressure), 6 runs (98 to 103 atoms): 4,663 to 6,775 s each on 4 vCPUs (AMD EPYC).", "r²SCAN+rVV10 relaxation in VASP, 6 runs (98 to 103 atoms): 237 to 446 s each on 16 vCPUs (AMD EPYC, Intel Xeon).", "r²SCAN response to a field in VASP, 4 runs (100 to 103 atoms): 1,268 to 1,413 s each on 16 vCPUs (AMD EPYC).", "r²SCAN+rVV10 force constants in VASP, 4 runs (100 to 103 atoms): 339 to 632 s each on 16 vCPUs (AMD EPYC, Intel Xeon).", "r²SCAN+rVV10 elastic constants in VASP, 6 runs (98 to 103 atoms): 578 to 935 s each on 16 vCPUs (AMD EPYC, Intel Xeon).", "HSE06 levels in VASP, 4 runs (100 to 103 atoms): 115 to 223 s each on 16 vCPUs (AMD EPYC).", "r²SCAN optical spectrum in VASP, 4 runs (100 to 103 atoms): 411 to 864 s each on 16 vCPUs (AMD EPYC, Intel Xeon).", "r²SCAN response to a field in VASP (again, by damped steps, as the Born charges had missed their sum rule), 3 runs (100 to 103 atoms): 1,485 to 2,668 s each on 16 vCPUs (AMD EPYC)."]}